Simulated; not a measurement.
{"formula": "Ba2CeGeO6", "space_group": "Fm-3m", "property": "spin–orbit splittings at the band edges", "method": {"name": "r²SCAN with spin–orbit coupling", "program": "dft", "known_error": "In our tests on 11 semiconductors with no atom heavier than tellurium, r²SCAN's split-off energies were typically 5% under the measured ones (in Carrier and Wei, arXiv:cond-mat/0403409), while its gaps are usually too narrow, and its spin splittings have had only one test against measurement (Sakano et al., arXiv:1205.3005)."}, "notes": ["The bands, and so the gap, were made self-consistent with spin–orbit coupling, with no atom moved.", "The crystal has an inversion, which with time reversal keeps every level twofold, so no band's spins are split.", "The remaining notes are on the crystal's structure and ground state.", "The gap in r²SCAN is typically 20 to 30% too narrow, by our tests."], "structure": {"cell": {"a": 8.312}, "sites": [["Ba", "8c", 0.25, 0.25, 0.25], ["Ce", "4a", 0, 0, 0], ["Ge", "4b", 0.5, 0.5, 0.5], ["O", "24e", 0.2685, 0, 0]], "relaxed_in": "r²SCAN", "starting_structure": "a calculated one from the Alexandria database"}, "values": {"r²SCAN_gap_without_the_coupling_eV": 2.25, "r²SCAN_gap_with_the_coupling_eV": 2.19, "valence_top_at": "Γ", "conduction_bottom_at": "X", "valence_split_off_energy_eV": 0.018, "valence_spin_splitting_meV": 0, "valence_spin_splitting_coefficient_α_eV_Å": 0, "conduction_spin_splitting_meV": 0, "conduction_spin_splitting_coefficient_α_eV_Å": 0}, "ground_state": {"method": "r²SCAN", "program": "dft", "energy_above_hull_meV_per_atom": 64, "magnetic_order": "none"}, "notes_on_the_results": {"notes": ["Without the coupling, the valence edge at Γ is a threefold level. With it, the edge there is fourfold, counting spins, and a twofold level lies 18 meV lower, which is the split-off energy.", "Without the coupling, the conduction edge isn't a threefold level that lies clear of the other bands, so it gets no split-off energy."]}, "run_times": {"this_property": ["r²SCAN+SOC single point with band energies (10 atoms, 4×4×4 k-mesh, with a search for the band edges over many further k-points): 5 s on 16 vCPUs (Intel Xeon)."]}}